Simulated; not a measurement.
{"series": "Ions by the loss of OMe from Ge(OMe)X2, in the gas", "what_changes": "the ligand X", "about": "These values are gathered from the members' own records, and the series may have further members that aren't given here. A pair of members is compared in the methods that have both. The methods disagree on it if two put it in opposite orders, each by more than any stated margin, and it's otherwise too close to tell if one is within that margin. Signs are counted likewise. A percentage is null where the mean size is within the margin. Agreement between methods doesn't show that they're right.", "quantities": [{"quantity": "the threshold at 0 K of dissociative attachment, with the electron on what is lost, in eV", "methods_and_checks": ["A threshold is the least energy that an electron has to bring for the parts at rest, with no barrier or resonance calculated, and a negative one means that the step gives out energy. Single points in PySCF, in a triple-zeta basis with diffuse functions (quadruple zeta for CCSD(T)), on ωB97X-D3(BJ) structures, with a shared spin–orbit shift and, unless the value is vertical, zero-point energy. A member may never have been made. Each ion has the lowest form that any start reached. Other isomers weren't searched for, and may lie lower. Thresholds of attachment aren't checked against measurements."], "members": [{"member": "e⁻ + GeH2(OMe) → GeH2 + OCH3⁻ (X = H)", "ωB97M-V": 1.05, "PBE0-D3(BJ)": 1.2, "r²SCAN-D4": 1.28, "B2GP-PLYP-D3(BJ)": 1.2, "CCSD(T)": 1.12}, {"member": "e⁻ + GeMe2(OMe) → GeMe2 + OCH3⁻ (X = Me)", "note": "GeMe2 keeps 1 imaginary mode, of up to 65i cm⁻¹, which pushing the atoms that way didn't remove.", "ωB97M-V": 1.1, "PBE0-D3(BJ)": 1.23, "r²SCAN-D4": 1.3, "B2GP-PLYP-D3(BJ)": 1.23, "CCSD(T)": 1.19}, {"member": "e⁻ + GeCl2(OMe) → GeCl2 + OCH3⁻ (X = Cl)", "ωB97M-V": 0.12, "PBE0-D3(BJ)": 0.24, "r²SCAN-D4": 0.31, "B2GP-PLYP-D3(BJ)": 0.25, "CCSD(T)": 0.21}], "agreement": {"margin": 0.05, "all methods": {"on_each_member's_sign": {"agree": 3, "disagree": 0}, "on_each_pair's_order": {"agree": 2, "disagree": 0, "too_close_to_tell": 1}}, "PBE0-D3(BJ) against ωB97M-V": {"on_each_member's_sign": {"agree": 3, "disagree": 0}, "on_each_pair's_order": {"agree": 2, "disagree": 0, "too_close_to_tell": 1}, "mean_difference": 0.133, "mean_absolute_difference_as_percent_of_the_mean_size": 17.6, "mean_absolute_difference_in_changes_between_members_as_percent_of_their_mean_size": 3.1}, "r²SCAN-D4 against ωB97M-V": {"on_each_member's_sign": {"agree": 3, "disagree": 0}, "on_each_pair's_order": {"agree": 2, "disagree": 0, "too_close_to_tell": 1}, "mean_difference": 0.207, "mean_absolute_difference_as_percent_of_the_mean_size": 27.3, "mean_absolute_difference_in_changes_between_members_as_percent_of_their_mean_size": 4.1}, "B2GP-PLYP-D3(BJ) against ωB97M-V": {"on_each_member's_sign": {"agree": 3, "disagree": 0}, "on_each_pair's_order": {"agree": 2, "disagree": 0, "too_close_to_tell": 1}, "mean_difference": 0.137, "mean_absolute_difference_as_percent_of_the_mean_size": 18.1, "mean_absolute_difference_in_changes_between_members_as_percent_of_their_mean_size": 2.0}, "CCSD(T) against ωB97M-V": {"on_each_member's_sign": {"agree": 3, "disagree": 0}, "on_each_pair's_order": {"agree": 2, "disagree": 0, "too_close_to_tell": 1}, "mean_difference": 0.0833, "mean_absolute_difference_as_percent_of_the_mean_size": 11.0, "mean_absolute_difference_in_changes_between_members_as_percent_of_their_mean_size": 2.0}}}, {"quantity": "the threshold at 0 K of dissociative ionisation, in eV", "methods_and_checks": ["A threshold is the least energy that an electron has to bring for the parts at rest, with no barrier or resonance calculated, and a negative one means that the step gives out energy. Single points in PySCF, in a triple-zeta basis with diffuse functions (quadruple zeta for CCSD(T)), on ωB97X-D3(BJ) structures, with a shared spin–orbit shift and, unless the value is vertical, zero-point energy. A member may never have been made. Each ion has the lowest form that any start reached. Other isomers weren't searched for, and may lie lower. The check that follows covers only the members that are marked as within it. On 16 measured thresholds of dissociative ionisation (of halomethanes, three hydrides and three carbonyls), ωB97M-V is off by a mean of 0.25 eV (2.1%), which passes the limit of 3% that was set beforehand, as do its trends."], "members": [{"member": "e⁻ + GeH2(OMe) → GeH2⁺ (as loosely held pieces) + OCH3 + 2 e⁻ (X = H)", "note": "GeH2⁺ has 2 stretched or broken Ge–H bonds (2.19 Å) and 1 new H–H contact at a bonding distance (0.77 Å). Without the long bonds, its pieces are Ge (Hirshfeld charge +0.82) and H2 (Hirshfeld charge +0.18). So this value isn't comparable with an intact ion's.", "ωB97M-V": 11.25, "PBE0-D3(BJ)": 11.37, "r²SCAN-D4": 11.57, "B2GP-PLYP-D3(BJ)": 11.45, "CCSD(T)": 11.55}, {"member": "e⁻ + GeMe2(OMe) → GeMe2⁺ + OCH3 + 2 e⁻ (X = Me)", "ωB97M-V": 10.4, "PBE0-D3(BJ)": 10.34, "r²SCAN-D4": 10.41, "B2GP-PLYP-D3(BJ)": 10.54, "CCSD(T)": 10.69}, {"member": "e⁻ + GeCl2(OMe) → GeCl2⁺ + OCH3 + 2 e⁻ (X = Cl)", "ωB97M-V": 11.71, "PBE0-D3(BJ)": 11.64, "r²SCAN-D4": 11.69, "B2GP-PLYP-D3(BJ)": 11.83, "CCSD(T)": 11.91}], "agreement": {"margin": 0.05, "all methods": {"on_each_member's_sign": {"agree": 3, "disagree": 0}, "on_each_pair's_order": {"agree": 3, "disagree": 0}}, "PBE0-D3(BJ) against ωB97M-V": {"on_each_member's_sign": {"agree": 3, "disagree": 0}, "on_each_pair's_order": {"agree": 3, "disagree": 0}, "mean_difference": -0.00333, "mean_absolute_difference_as_percent_of_the_mean_size": 0.7, "mean_absolute_difference_in_changes_between_members_as_percent_of_their_mean_size": 14.5}, "r²SCAN-D4 against ωB97M-V": {"on_each_member's_sign": {"agree": 3, "disagree": 0}, "on_each_pair's_order": {"agree": 3, "disagree": 0}, "mean_difference": 0.103, "mean_absolute_difference_as_percent_of_the_mean_size": 1.0, "mean_absolute_difference_in_changes_between_members_as_percent_of_their_mean_size": 26.0}, "B2GP-PLYP-D3(BJ) against ωB97M-V": {"on_each_member's_sign": {"agree": 3, "disagree": 0}, "on_each_pair's_order": {"agree": 3, "disagree": 0}, "mean_difference": 0.153, "mean_absolute_difference_as_percent_of_the_mean_size": 1.4, "mean_absolute_difference_in_changes_between_members_as_percent_of_their_mean_size": 6.1}, "CCSD(T) against ωB97M-V": {"on_each_member's_sign": {"agree": 3, "disagree": 0}, "on_each_pair's_order": {"agree": 3, "disagree": 0}, "mean_difference": 0.263, "mean_absolute_difference_as_percent_of_the_mean_size": 2.4, "mean_absolute_difference_in_changes_between_members_as_percent_of_their_mean_size": 7.6}}}, {"quantity": "the threshold at 0 K of dissociative attachment, with the electron on what remains, in eV", "methods_and_checks": ["A threshold is the least energy that an electron has to bring for the parts at rest, with no barrier or resonance calculated, and a negative one means that the step gives out energy. Single points in PySCF, in a triple-zeta basis with diffuse functions (quadruple zeta for CCSD(T)), on ωB97X-D3(BJ) structures, with a shared spin–orbit shift and, unless the value is vertical, zero-point energy. A member may never have been made. Each ion has the lowest form that any start reached. Other isomers weren't searched for, and may lie lower. Thresholds of attachment aren't checked against measurements."], "members": [{"member": "e⁻ + GeH2(OMe) → GeH2⁻ + OCH3 (X = H)", "ωB97M-V": 1.5, "PBE0-D3(BJ)": 1.41, "r²SCAN-D4": 1.37, "B2GP-PLYP-D3(BJ)": 1.68, "CCSD(T)": 1.6}, {"member": "e⁻ + GeMe2(OMe) → GeMe2⁻ + OCH3 (X = Me)", "ωB97M-V": 2.1, "PBE0-D3(BJ)": 2.03, "r²SCAN-D4": 2.0, "B2GP-PLYP-D3(BJ)": 2.23, "CCSD(T)": 2.19}, {"member": "e⁻ + GeCl2(OMe) → GeCl2⁻ + OCH3 (X = Cl)", "ωB97M-V": 0.16, "PBE0-D3(BJ)": 0.14, "r²SCAN-D4": 0.17, "B2GP-PLYP-D3(BJ)": 0.32, "CCSD(T)": 0.32}], "agreement": {"margin": 0.05, "all methods": {"on_each_member's_sign": {"agree": 3, "disagree": 0}, "on_each_pair's_order": {"agree": 3, "disagree": 0}}, "PBE0-D3(BJ) against ωB97M-V": {"on_each_member's_sign": {"agree": 3, "disagree": 0}, "on_each_pair's_order": {"agree": 3, "disagree": 0}, "mean_difference": -0.06, "mean_absolute_difference_as_percent_of_the_mean_size": 4.8, "mean_absolute_difference_in_changes_between_members_as_percent_of_their_mean_size": 3.6}, "r²SCAN-D4 against ωB97M-V": {"on_each_member's_sign": {"agree": 3, "disagree": 0}, "on_each_pair's_order": {"agree": 3, "disagree": 0}, "mean_difference": -0.0733, "mean_absolute_difference_as_percent_of_the_mean_size": 6.4, "mean_absolute_difference_in_changes_between_members_as_percent_of_their_mean_size": 7.2}, "B2GP-PLYP-D3(BJ) against ωB97M-V": {"on_each_member's_sign": {"agree": 3, "disagree": 0}, "on_each_pair's_order": {"agree": 3, "disagree": 0}, "mean_difference": 0.157, "mean_absolute_difference_as_percent_of_the_mean_size": 12.5, "mean_absolute_difference_in_changes_between_members_as_percent_of_their_mean_size": 2.6}, "CCSD(T) against ωB97M-V": {"on_each_member's_sign": {"agree": 3, "disagree": 0}, "on_each_pair's_order": {"agree": 3, "disagree": 0}, "mean_difference": 0.117, "mean_absolute_difference_as_percent_of_the_mean_size": 9.3, "mean_absolute_difference_in_changes_between_members_as_percent_of_their_mean_size": 3.6}}}]}